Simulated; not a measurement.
{"guest": "Mo", "face": "IrSi(011)", "about": "Mo in place of Ir, from the face inwards. That bears on whether it gathers at the face of a growing film of IrSi, or is buried in it. The face was cut from the crystal with a = 5.56, b = 3.29, c = 6.27 Å, with Si outermost.", "method": "Plane-wave PAW DFT in VASP 6.6.1, with its usual datasets at 450 eV. rev-vdW-DF2 made the structures, from the proposals of the learned potential PET-MAD. RPBE, BEEF-vdW and r²SCAN+rVV10 are single points on those, with all lengths scaled to each one's own lattice. The face is an ideal one, in a small cell with no other defect, and energies are electronic unless they say otherwise. The slab is Ir32Si32, 10.3 Å thick with its lowest 20 atoms held, in a cell of 0.79 nm² by 24.1 Å. Its k-mesh is 3×3 for structures and 4×4 shifted for energies, which are extrapolated from a Gaussian smearing of 0.2 eV, and have a dipole correction. The slab's runs have no spin, and each state was tested for a magnet from one start in rev-vdW-DF2. Against rev-vdW-DF2's, lengths are +0.6% in RPBE, +0.3% in BEEF-vdW, -0.5% in r²SCAN+rVV10. The guest is counted from solid Mo, and the atom that it replaces from solid Ir, which needn't be in equilibrium with this compound.", "search": "One Ir atom was replaced in each of 3 of its planes. At each site, PET-MAD relaxed 32 starts up to 1.5 Å off the site, and DFT the lowest one or two that stayed within 2.4 Å of it and left the other atoms on theirs. Any structure in which whole planes of the film had slid was set aside, even if lower, since these values are for the unfaulted film. The guest may be lower between the atoms, on top of the face, or where a neighbour has filled the site, none of which is sought here, and nor is any barrier.", "known_errors": ["Our check against measurements, mostly quoted ones, had only lone atoms in pure metals, with no halogen and only two on a lattice site. It added the interstitials' zero-point energies. For the deepest H's energy against the enthalpy of solution in the bulk, in 14 cases (H), rev-vdW-DF2 was off by a mean 0.11 eV (24% of their mean size), and by 21% in the changes between them, which met our mark. The first figure is 42% in RPBE, 52% in BEEF-vdW and 23% in r²SCAN+rVV10. For the face's state against the deepest, beside the enthalpy of segregation, in 15 cases (C, S, Si and H), rev-vdW-DF2 was off by a mean 0.29 eV (23% of their mean size), and by 56% in the changes between them, which missed our mark. The first figure is 25% in RPBE, 25% in BEEF-vdW and 30% in r²SCAN+rVV10. Those on a lattice site were off by 0.70 eV (50%) and 0.75 eV (79%), against measurements that we had marked beforehand as weak.", "In random samples, the differences between a case's states and tops moved by a mean 0.01 eV (1% of their mean size) and at most 0.10 eV, in 174 cases, with two more k-points each way in rev-vdW-DF2. Lone atoms' formation energies then moved by a mean 0.01 eV (1% of their mean size) and at most 0.14 eV, in 171 cases. The Bader charges' grid wasn't tested.", "Our DFT code, a second code with its own datasets, differed on the energies between states and tops by a mean 0.02 eV (1% of their mean size) and at most 0.14 eV, in 122 cases, and in r²SCAN+rVV10 by a mean 0.02 eV (1% of their mean size) and at most 0.15 eV, in 122 cases. It didn't repeat the formation energies.", "On lattice sites, a larger slab moved those differences in rev-vdW-DF2 by a mean 0.11 eV (13% of their mean size) and at most 0.53 eV, in 18 cases, and the formation energies by a mean 0.09 eV (5% of their mean size) and at most 0.59 eV, in 20 cases.", "Between the atoms, a larger slab moved those differences in rev-vdW-DF2 by a mean 0.08 eV (4% of their mean size) and at most 0.37 eV, in 9 cases, and the formation energies by a mean 0.05 eV (4% of their mean size) and at most 0.20 eV, in 9 cases.", "With three times the starts, on the same potential, 1 of 119 states and 1 of 15 tops were new or over 0.05 eV lower."], "sites": [{"site_under_the_outermost_atoms_Å": 0.6, "the_guest_lies": "in the site", "formation_energy_eV": {"rev-vdW-DF2": 1.58, "RPBE": 1.65, "BEEF-vdW": 1.65, "r²SCAN+rVV10": 1.74, "range": "0.16 eV, 10% of their mean size", "signs": "agree"}, "energy_over_that_at_3.5_Å_eV": {"rev-vdW-DF2": 0.29, "RPBE": 0.33, "BEEF-vdW": 0.31, "r²SCAN+rVV10": 0.29, "range": "0.04 eV, 13% of their mean size", "signs": "agree"}, "in_rev-vdW-DF2": {"move_off_the_site_Å": 0.39, "height_over_the_clean_face's_outermost_atoms_Å": -0.22, "nearest_neighbours_Å": {"Si": [2.41, 2.53, 2.56, 2.56, 2.64], "Ir": [2.61, 2.91]}, "bader_charge_e": 0.38, "largest_move_of_a_film_atom_Å": 0.29, "it_and_its_neighbours_Å": "Mo 0.00 0.00 -0.22; Si 0.89 -2.21 0.10; Si 2.08 -0.62 -1.53; Si -0.37 -1.04 -2.53; Si -2.47 -0.58 0.07; Ir 1.95 1.68 -0.63; Si -0.22 2.23 -1.63; Ir -1.36 -2.50 -0.80"}}, {"site_under_the_outermost_atoms_Å": 0.8, "the_guest_lies": "in the site", "formation_energy_eV": {"rev-vdW-DF2": 1.47, "RPBE": 1.56, "BEEF-vdW": 1.61, "r²SCAN+rVV10": 1.67, "range": "0.20 eV, 13% of their mean size", "signs": "agree"}, "energy_over_that_at_3.5_Å_eV": {"rev-vdW-DF2": 0.19, "RPBE": 0.23, "BEEF-vdW": 0.26, "r²SCAN+rVV10": 0.21, "range": "0.07 eV, 31% of their mean size", "signs": "agree"}, "in_rev-vdW-DF2": {"move_off_the_site_Å": 0.21, "height_over_the_clean_face's_outermost_atoms_Å": -0.86, "nearest_neighbours_Å": {"Si": [2.47, 2.49, 2.54, 2.6, 2.65], "Ir": [2.67, 2.8, 2.83, 2.96]}, "bader_charge_e": 0.53, "largest_move_of_a_film_atom_Å": 0.34, "it_and_its_neighbours_Å": "Mo 0.00 0.00 -0.86; Si -2.22 0.52 0.07; Si -1.12 2.13 -1.47; Si 2.39 0.42 -1.61; Si 0.08 -2.39 0.16; Si -1.35 -1.37 -2.69; Ir 1.22 2.36 -0.61; Ir 1.01 -0.88 -3.32; Ir -2.12 -1.85 -0.51; Ir 2.33 -1.81 -0.56"}}, {"site_under_the_outermost_atoms_Å": 3.5, "the_guest_lies": "in the site", "formation_energy_eV": {"rev-vdW-DF2": 1.28, "RPBE": 1.32, "BEEF-vdW": 1.34, "r²SCAN+rVV10": 1.46, "range": "0.18 eV, 13% of their mean size", "signs": "agree"}, "in_rev-vdW-DF2": {"move_off_the_site_Å": 0.18, "height_over_the_clean_face's_outermost_atoms_Å": -3.35, "nearest_neighbours_Å": {"Si": [2.51, 2.54, 2.54, 2.56, 2.59, 2.63], "Ir": [2.71, 2.76, 2.89, 2.94]}, "bader_charge_e": 0.51, "largest_move_of_a_film_atom_Å": 0.21, "it_and_its_neighbours_Å": "Mo 0.00 0.00 -3.35; Si 2.38 -0.47 -2.70; Si 1.11 -1.98 -4.49; Si 1.20 0.43 -5.55; Si 0.03 2.47 -2.65; Si -2.27 -0.42 -4.54; Si -0.90 -1.61 -1.49; Ir -0.93 0.82 -0.94; Ir -1.23 -2.43 -3.76; Ir 2.17 1.88 -3.70; Ir -2.25 1.88 -3.63"}}], "run_times": ["rev-vdW-DF2 single points on a crystal at several volumes in VASP, 3 runs (1 to 8 atoms): 353 to 931 s each on 16 vCPUs (AMD EPYC).", "RPBE single points on a crystal at several volumes in VASP, 3 runs (1 to 8 atoms): 25 to 225 s each on 16 vCPUs (AMD EPYC).", "BEEF-vdW single points on a crystal at several volumes in VASP, 3 runs (1 to 8 atoms): 226 to 875 s each on 16 vCPUs (AMD EPYC, Intel Xeon).", "r²SCAN+rVV10 single points on a crystal at several volumes in VASP, 3 runs (1 to 8 atoms): 80 to 589 s each on 16 vCPUs (AMD EPYC).", "a search with the learned potential PET-MAD, 4 runs (64 atoms): 50 to 78 s each on 16 vCPUs (AMD EPYC, Intel Xeon).", "rev-vdW-DF2 relaxation of a slab in VASP, with the learned potential PET-MAD choosing the steps, 5 runs (64 atoms): 1,166 to 2,256 s each on 16 vCPUs (AMD EPYC, Intel Xeon).", "rev-vdW-DF2 single point on a slab in VASP, with Bader's charges by critic2, 4 runs (64 atoms): 349 to 665 s each on 16 vCPUs (AMD EPYC, Intel Xeon).", "RPBE, BEEF-vdW and r²SCAN+rVV10 single points on a slab in VASP, 4 runs (64 atoms): 1,729 to 3,823 s each on 16 vCPUs (AMD EPYC, Intel Xeon).", "rev-vdW-DF2 test for spin in VASP, 4 runs (64 atoms): 1,235 to 1,795 s each on 16 vCPUs (AMD EPYC, Intel Xeon)."]}